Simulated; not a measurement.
{"formula": "C6H6CrN4S2", "space_group": "P2_12_12_1", "property": "magnetic ground state among collinear orders", "method": {"name": "r²SCAN+rVV10", "program": "dft", "known_error": "On insulators without a U in our tests, it told rightly whether a magnet has a net moment or is an antiferromagnet in 124 of 135, missed measured ordered moments by 0.4 μB on average, and gave an order to 9 of 22 that really have none. Its competing phases and elements may have used any of our builds. Put on one zero, their energies agreed within 0.13 meV per atom in nine of ten, but about one magnetic run in fifty ended in another state."}, "notes": ["The moments are spins alone, and a site's is that within a sphere whose radius is about 0.4 of its atom's shortest bond.", "A label such as N1 counts that element's sites, in the structure's order.", "Without a U, the gap in r²SCAN+rVV10 of a compound with moments on an open d shell can be several times too narrow."], "caution": "Some of these results are doubtful; see the notes after them.", "structure": {"cell": {"a": 8.84, "b": 8.933, "c": 12.317}, "sites": [["Cr", "4a", 0.0959, 0.1535, 0.125], ["C", "4a", 0.0506, 0.3314, 0.366], ["C", "4a", 0.0683, 0.5688, 0.8793], ["C", "4a", 0.077, 0.9965, 0.6225], ["C", "4a", 0.2024, 0.3679, 0.6328], ["C", "4a", 0.2305, 0.7958, 0.3823], ["C", "4a", 0.2388, 0.4824, 0.126], ["N", "4a", 0.0022, 0.952, 0.129], ["N", "4a", 0.1066, 0.7492, 0.3738], ["N", "4a", 0.1933, 0.3617, 0.1223], ["N", "4a", 0.1949, 0.9421, 0.6246], ["H", "4a", 0.0716, 0.6474, 0.9472], ["H", "4a", 0.0856, 0.6305, 0.8037], ["H", "4a", 0.0864, 0.3719, 0.6634], ["H", "4a", 0.1579, 0.4856, 0.8891], ["H", "4a", 0.2018, 0.315, 0.5526], ["H", "4a", 0.2267, 0.6978, 0.1876], ["S", "4a", 0.0973, 0.1469, 0.8962], ["S", "4a", 0.1242, 0.1657, 0.3592]], "relaxed_in": "r²SCAN+rVV10", "starting_structure": "a measured one from the Crystallography Open Database"}, "values": {"magnetic_order": "antiferromagnetic", "kind_of_order_is_decided_in_this_method": true, "net_moment_μB_per_formula_unit": 0.0, "site_moments_μB": {"Cr": [2.85, -2.85], "N1": [0.04, -0.04], "N2": [0.04, -0.04]}, "list_of_orders": [{"order": "the ground state's order (spins opposed in all of the Cr–Cr pairs at 5.66 Å and all at 5.68 Å)", "energy_meV_per_magnetic_atom": -35}, {"order": "spins opposed in all of the Cr–Cr pairs at 5.66 Å and none at 5.68 Å", "energy_meV_per_magnetic_atom": -20}, {"order": "spins opposed in none of the Cr–Cr pairs at 5.66 Å and all at 5.68 Å", "energy_meV_per_magnetic_atom": -16.6}, {"order": "spins opposed in half of the Cr–Cr pairs at 5.66 Å and none at 5.68 Å", "energy_meV_per_magnetic_atom": -11.0}, {"order": "parallel spins", "energy_meV_per_magnetic_atom": 0}]}, "ground_state": {"method": "r²SCAN+rVV10", "program": "dft", "energy_above_hull_meV_per_atom": 267}, "notes_on_the_results": {"notes": ["By their coarse meshes of k-points, the list's energies can be several meV off.", "Its volume ends 8% smaller than in the measured structure from which it began. The calculation leaves out thermal and zero-point expansion.", "Spins are opposed in all of the Cr–Cr pairs at 5.66 Å and in all at 5.68 Å. The spins form alternating (001) layers, 3.1 Å apart.", "This is the lowest state found from 23 collinear starts. The list's distances and energies, per Cr, are from rougher runs with fewer k-points, on one structure close to the final one. With the two compared states relaxed and with the full k-points, this state lies 31 meV per Cr below parallel spins. The list leaves out further states, from −9.2 up."]}}